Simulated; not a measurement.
{"formula": "Y2IrO6", "space_group": "P2_1/c", "property": "Bader charges", "method": {"name": "r²SCAN, with Bader's analysis of the density", "program": "our DFT code", "known_error": "In our tests on over 100 crystals, our DFT code's and VASP's mean charges of an element differed by 0.01 e in the median, and by about 0.3 e at most, in perchlorates, where our DFT code's match a calculation with all the electrons."}, "notes": ["A Bader charge is not an oxidation state: in a salt it's usually smaller, and in an alloy it also counts how the atoms share the space.", "Our own script averages the atoms' charges, and gives any maximum of the density on a bond between two like atoms of a non-metal or metalloid to those atoms.", "The values leave out spin–orbit coupling.", "The remaining notes are on the crystal's structure and ground state.", "The magnetic orders were compared without spin–orbit coupling, which is strong on Ir, and can change which is lowest.", "r²SCAN can choose the wrong magnetic order, or give one to a crystal that really has none."], "caution": "The crystal's structure or ground state is in some doubt; see the notes after the results.", "structure": {"cell": {"a": 5.304, "b": 5.824, "c": 8.869, "beta": 121.13}, "sites": [["Y", "4e", 0.2963, 0.0884, 0.7573], ["Ir", "2a", 0, 0, 0], ["O", "4e", 0.0809, 0.0678, 0.2321], ["O", "4e", 0.2326, 0.7229, 0.0841], ["O", "4e", 0.3506, 0.1664, 0.0524]], "relaxed_in": "r²SCAN", "starting_structure": "a calculated one from the Alexandria database"}, "values": {"mean_charges_e": {"Y": 2.28, "Ir": 2.23, "O": -1.13}, "mean_basin_volumes_Å3": {"Y": 12.4, "Ir": 10.2, "O": 13.7}}, "ground_state": {"method": "r²SCAN", "program": "our DFT code", "energy_above_hull_meV_per_atom": 38, "magnetic_order": "antiferromagnetic"}, "notes_on_the_results": {"notes": ["The remaining notes are on the crystal's structure and ground state.", "Without a U, the gap in r²SCAN of a compound with moments on an open d shell can be several times too narrow."]}, "run_times": {"this_property": ["Our DFT code, r²SCAN single point with Bader charges (18 atoms, 168 k-points, spin-polarised): 28 s on 16 vCPUs (AMD EPYC)."]}}